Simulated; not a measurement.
{"formula": "LiCeEuSe3", "space_group": "Cmcm", "property": "band gap", "method": {"name": "HSE06, without phonons or spin–orbit coupling", "program": "our DFT code", "known_error": "In our tests on three rock-salt chalcogenides of divalent europium, HSE06's gap was 1 to 1.5 eV narrower than the measured one, and we have no test on its other compounds."}, "notes": ["The least direct gap is taken within one spin.", "With divalent europium this gap depends on the code: VASP's is usually about 0.3 eV narrower than our DFT code's.", "HSE06 with spin–orbit coupling isn't set up here for magnets.", "Spin–orbit coupling, which is left out, splits a partly filled f shell, and may change this gap markedly.", "Coordinates of k are in the reciprocal axes of the conventional cell.", "The remaining notes are on the crystal's structure and ground state.", "r²SCAN leaves the 4f electron of trivalent Ce at the Fermi level, which can make an insulator a metal. A partly filled 4f shell has several states in r²SCAN, and a calculation can end in one that is up to 0.1 eV per atom above the lowest. r²SCAN can make the volume of a compound of divalent Eu 5% too small.", "r²SCAN puts europium's filled 4f states too high, so the real gap may be much wider than r²SCAN's.", "r²SCAN+rVV10 can choose the wrong magnetic order, or give one to a crystal that really has none."], "caution": "The crystal's structure or ground state is in some doubt; see the notes after the results.", "values": {"band_gap_eV": 1.45, "gap_type": "indirect, but nearly direct", "valence_top_at": "Γ", "conduction_bottom_at": "zone-boundary point k = (0, 1, 0)", "least_direct_gap_eV": 1.46, "least_direct_gap_at": "zone-boundary point k = (0, 1, 0)", "band_gap_with_spin_orbit_eV": null}, "structure": {"cell": {"a": 4.2, "b": 13.302, "c": 11.082}, "sites": [["Li", "4c", 0, 0.4778, 0.25], ["Ce", "4a", 0, 0, 0], ["Eu", "4c", 0, 0.7536, 0.25], ["Se", "4c", 0, 0.0848, 0.25], ["Se", "8f", 0, 0.3574, 0.0771]], "relaxed_in": "r²SCAN+rVV10", "starting_structure": "a calculated one from the Open Quantum Materials Database"}, "ground_state": {"method": "r²SCAN+rVV10", "program": "our DFT code", "energy_above_hull_meV_per_atom": 60, "band_gap_eV": 0.16, "magnetic_order": "ferromagnetic", "kind_of_order_is_decided_in_this_method": false}, "notes_on_the_results": {"notes": ["Both edges belong to the majority spin.", "The remaining notes are on the crystal's structure and ground state.", "The magnetic order is undecided, since the states that were compared may fill their orbitals differently."]}, "run_times": {"this_property": ["Our DFT code, HSE06 single point with band energies (12 atoms, 24 k-points, bands at 7 k-points, spin-polarised): 8.7 min on 16 vCPUs (Intel Xeon)."]}}